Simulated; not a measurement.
{"formula": "CaHfS3", "space_group": "Pnma", "property": "vacancy", "of": {"defect": "Ca vacancy", "charge": 0}, "method": {"name": "r²SCAN supercell, relaxed in a fixed cell", "program": "dft", "known_error": "In 25 pure metals the vacancy's energy was 0.3 eV from the measured one on average and up to 1.1 eV off, and five vacancies other than O's in compounds with a gap were 0.2 to 1.1 eV too low; no alloy or metallic compound was checked, and of magnetic compounds only two oxides, whose O vacancies were 0.3 and 0.9 eV too high."}, "notes": ["It is in a supercell of 80 atoms that repeats every 13.1 Å.", "In the compound the chemical potential of Ca is at most its element's, and wherever it is lower, the vacancy costs less by as much.", "This functional tends to spread holes that may really be localised, with a distortion and a deep level, and no starting structure was made to localise a single one.", "Only the neutral defect was calculated, though in a crystal with a gap a charged one may cost less.", "The values leave out spin–orbit coupling.", "The remaining notes are on the crystal's structure and ground state.", "The gap in r²SCAN is typically 20 to 30% too narrow, by our tests."], "caution": "Some of these results are doubtful; see the notes after them.", "structure": {"cell": {"a": 6.999, "b": 9.562, "c": 6.533}, "sites": [["Ca", "4c", 0.0908, 0.25, 0.4681], ["Hf", "4a", 0, 0, 0], ["S", "4c", 0.4672, 0.25, 0.622], ["S", "8d", 0.1911, 0.5616, 0.6841]], "relaxed_in": "r²SCAN", "starting_structure": "a calculated one from the Materials Project"}, "values": {"formation_energy_with_its_atom_put_in_its_element_eV": 7.34, "the_same_with_no_atom_moved_eV": 7.76, "element_as": "fcc Ca (space group Fm-3m)", "change_of_net_moment_muB": 0.0}, "ground_state": {"method": "r²SCAN", "program": "dft", "energy_above_hull_meV_per_atom": 30, "magnetic_order": "none"}, "notes_on_the_results": {"notes": ["Relaxing moves the nearest atoms: 8 S by between 0.10 Å inwards and 0.18 Å outwards.", "The crystal's gap in r²SCAN is 1.83 eV, and the vacancy leaves 2.0 holes in the valence band or near it. Electrons or holes crowd the band of so small a cell, and an estimate of that, 0.35 eV, has been taken off the energy. Even so, the vacancy's energy can lie 0.5 eV from a lone one's.", "A learned potential (PET-OMat) gave DFT its first guess, and found no other low minimum by pushing the atoms around this vacancy. Four further starting structures for DFT had a new bond between two of the vacancy's anions. Those gave no clearly lower form. Also relaxed: the same site from a starting structure with bonded anions, 0.03 eV higher, but 0.32 eV lower without our estimates for crowded bands (its largest move is S's 1.29 Å and its shortest new contact is S–S at 2.12 Å); the same site from a starting structure with bonded anions, 0.18 eV higher (its largest move is S's 1.17 Å and its shortest new contact is S–S at 2.10 Å); the same site from a starting structure with bonded anions, 0.40 eV higher (its largest move is S's 1.15 Å and its shortest new contact is S–S at 2.11 Å). A hybrid might put the form with bonded anions lowest, since a functional without exact exchange favours holes that are spread out. HSE with 34.5% exact exchange and spin–orbit coupling puts the Te–Te pair of CdTe's Cd vacancy 0.52 eV under the tetrahedral form (Kavanagh et al., arXiv:2103.00984)."]}, "run_times": {"this_property": ["The learned potential PET-OMat, relaxations of a supercell with a vacancy (79 atoms, 1 defect position): 45 s on 16 vCPUs (AMD EPYC).", "r²SCAN relaxation in a fixed cell, 6 runs (4 k-points): from 34 s (80 atoms, 5 steps) to 1.7 min (79 atoms, 8 steps) on 16 vCPUs (Intel Xeon), summing to 6.6 min.", "r²SCAN single point, 13 runs (79 atoms): from 18 s (4 k-points) to 2.4 min (4 k-points, spin-polarised) on 16 vCPUs (Intel Xeon), summing to 17 min.", "r²SCAN single point, 2 runs (20 atoms): 17 s (16 k-points) and 21 s (32 k-points) on 4 vCPUs (AMD EPYC).", "Together these used 6.5 vCPU-hours.", "Its runs, timed or not, include those on the perfect crystal, but not any shared ones behind its element's energy."]}}